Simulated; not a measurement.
{"formula": "K3AcPu2O9", "space_group": "P3m1", "property": "band gap", "method": {"name": "HSE06, without phonons or spin–orbit coupling", "program": "dft", "known_error": "We have no test on such magnets, and in our tests on four magnetic dioxides of actinides HSE06 missed the measured gap by 0.3 eV on average."}, "notes": ["The least direct gap is taken within one spin.", "Spin–orbit coupling, which is left out, splits a partly filled f shell, and may change this gap markedly.", "The remaining notes are on the crystal's structure and ground state.", "A partly filled 5f shell has several states in r²SCAN, and a calculation can end in one that is up to 0.1 eV per atom above the lowest, with another gap and another ranking of the magnetic orders. An order of the 5f electrons can distort a crystal far more here than it really does: in our tests it strained a cubic one by 3.5%.", "r²SCAN puts the filled 5f levels of plutonium too high and the empty ones too low, so the real gap may be much wider than r²SCAN's, as it was by 1.5 to 2 eV in our tests of three dioxides.", "r²SCAN can choose the wrong magnetic order, or give one to a crystal that really has none."], "caution": "The crystal's structure or ground state is in some doubt; see the notes after the results.", "values": {"band_gap_eV": 2.45, "gap_type": "between opposite spins", "valence_top_at": "M", "conduction_bottom_at": "M", "least_direct_gap_eV": 2.9, "least_direct_gap_at": "L", "band_gap_with_spin_orbit_eV": null}, "structure": {"cell": {"a": 6.186, "c": 7.691}, "sites": [["K", "1a", 0, 0, 0], ["K", "1b", "1/3", "2/3", 0.3106], ["K", "1c", "2/3", "1/3", 0.6702], ["Ac", "1a", 0, 0, 0.4935], ["Pu", "1b", "1/3", "2/3", 0.8409], ["Pu", "1c", "2/3", "1/3", 0.1546], ["O", "3d", 0.1829, 0.8171, 0.6922], ["O", "3d", 0.4911, 0.5089, 0.9893], ["O", "3d", 0.8218, 0.1782, 0.305]], "relaxed_in": "r²SCAN", "starting_structure": "a calculated one from the Alexandria database"}, "ground_state": {"method": "r²SCAN", "program": "dft", "energy_above_hull_meV_per_atom": 67, "band_gap_eV": 0.97, "band_gap_with_spin_orbit_eV": 0.61, "magnetic_order": "ferrimagnetic"}, "notes_on_the_results": {"notes": ["The valence top is in the majority spin, and the conduction bottom in the other.", "HSE06 with spin–orbit coupling isn't set up here for magnets. The change that the coupling makes in r²SCAN would leave a gap of 2.08 eV, but what it does to this partly filled shell there needn't hold in HSE06.", "The remaining notes are on the crystal's structure and ground state.", "The crystal's relaxation began in space group P-3m1 with 15 atoms in the primitive cell, and didn't keep that symmetry.", "The ground state's moments on plutonium are the spins alone, without the orbital moments that spin–orbit coupling brings. The real moments on plutonium, and their order, may be quite different, or they may vanish.", "Against the structure on which the magnetic orders were first compared, the lowest one's relaxation shifts atoms by up to 0.11 Å."]}, "run_times": {"this_property": ["HSE06 single point with band energies, 2 runs (15 atoms, 36 k-points, bands at 4 k-points, spin-polarised): 5.1 to 5.7 min each on 32 vCPUs (Intel Xeon).", "PBEsol+U single point, 2 runs (15 atoms, 18 k-points, spin-polarised): 37 s each on 4 vCPUs (Intel Xeon).", "PBEsol+U search for the lowest filling of the orbitals (15 atoms, 18 k-points, spin-polarised, light settings): 4.6 min on 4 vCPUs (Intel Xeon).", "Together these used 6.2 vCPU-hours."]}}